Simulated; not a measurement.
{"series": "the Si vacancy in a stack of SiO₂ on the polar faces of 4H-SiC (model 3), by its depth at interface 1, the Si face, (0001), of 4H-SiC under SiO₂", "what_changes": "its depth, and with it the local bonds and strain, and the potential of any built-in field, which in a glass is an accident of this small cell", "about": "These values are gathered from the members' own records, and the series may have further members that aren't given here. A pair of members is compared in the methods that have both. The methods disagree on it if two put it in opposite orders, each by more than any stated margin, and it's otherwise too close to tell if one is within that margin. Signs are counted likewise. A percentage is null where the mean size is within the margin. Agreement between methods doesn't show that they're right.", "quantities": [{"quantity": "the level +2/+1, in eV over the valence edge of 4H-SiC", "methods_and_checks": ["Plane-wave PAW DFT, with waves that fade out about a cutoff of 510 eV and end at 561, the one k-point (¼, ¼, ¼) and 0.01 eV of Gaussian smearing. The meta-GGA r²SCAN and the screened hybrid HSE06 each relaxed all the atoms, at a fixed lattice. Each cell is a periodic stack of 200 to 350 atoms or so, and a charge's images are corrected for in a model of layered dielectrics. Each charge has the lowest form that a search found near that site with the charge kept at the defect. Where a level lies outside the stack's gap, one of its charges is only metastable, and may lie several eV over a form that gives its carrier to the bands. A layer's band edges are calculated apart, in the same functional on a k-mesh, and lined up by the potential at its inner atoms. They are the bulk material's, and lack a thin layer's confinement, though a monolayer's are those of the lone sheet. A crystal's have r²SCAN's shift from spin–orbit coupling, which nothing else has, and a glass's lie in the tails of its bands. Against 10 measured levels of dangling bonds at Si and SiC under SiO₂, HSE06 was 0.58 eV off on average (28% of the gap). That failed our check, as it did no better between like cases than predicting no change. On Si its +1/0 levels were on average 0.31 eV too low (28%), and its 0/−1 levels 0.13 eV too high (12%). On SiC those of a C adatom over a second-layer C, which may not be the measured centre, were 2.01 eV too high (62%). On the hollow site, which was tried afterwards, its +1/0 level was 0.43 eV too low (13%), and its 0/−1 level 0.92 eV too high (28%). Against 46 measured levels of main-group defects in bulk crystals, placed in the middle of such stacks' channels, HSE06 gave a value for 43, and was 0.13 eV off on average (7% of the gap). That missed our marks, but beat predicting no change between like cases. Against 24 measured levels of transition metals placed likewise, HSE06 was 0.18 eV off on average (13% of the gap). That passed our check. Against 9 measured levels in insulators, which are less surely assigned, HSE06 gave a value for 7, and was 0.54 eV off on average (8% of the insulator's calculated gap), mostly too low. That missed our marks, but beat predicting no change between like cases. Against 36 measured valence offsets at insulators, HSE06 was 0.73 eV off on average (36% of their size), mostly too low. That missed our marks, but beat predicting no change between like cases. HSE06's isotropic hyperfine couplings were a median of 22% from 9 measured ones. That missed our marks, but beat predicting no change between like cases."], "members": [{"member": "5.8 Å into the 4H-SiC from interface 1, the Si face, (0001), of 4H-SiC under SiO₂ (at Si114, which was bonded to four C)", "note": "In HSE06's charge +2, +1 and 0 a neighbouring C has moved into the vacant site and left its own, which makes another defect. So a level between such a charge and another joins two different defects. In HSE06 these atoms have left their sites in the clean stack, by up to 3.0 Å: in charge +1, C97. The energies and levels of such a charge include that rearrangement.", "HSE06": 1.34, "HISS": 1.51, "TASK": 1.1, "r²SCAN": 0.96}, {"member": "3.2 Å into the 4H-SiC from interface 1, the Si face, (0001), of 4H-SiC under SiO₂ (at Si140, which was bonded to four C)", "note": "In HSE06's charge +2, +1 and 0 a neighbouring C has moved into the vacant site and left its own, which makes another defect. So a level between such a charge and another joins two different defects.", "HSE06": 1.12, "HISS": 1.28, "TASK": 0.84, "r²SCAN": 0.75}, {"member": "0.6 Å into the 4H-SiC from interface 1, the Si face, (0001), of 4H-SiC under SiO₂ (at Si168, which was bonded to three C and one O)", "note": "In HSE06's charge +2, +1 and 0 a neighbouring C has moved into the vacant site and left its own, which makes another defect. So a level between such a charge and another joins two different defects. In HSE06 these atoms have left their sites in the clean stack, by up to 3.1 Å: in charge +2, O261; in charge +1, C152, Si194 and O253; in charge 0, O253 and O261; in charge −2, −3 and −4, O253. The energies and levels of such a charge include that rearrangement. In charge −1 the atoms ended in different forms in HSE06 and r²SCAN, so part of their difference is one of structure. In HSE06's charge +2 and +1 the defect's rebonding has left Si194 short of a bond, about 4 Å away and 2.3 Å into the amorphous SiO₂ from interface 1, the Si face, (0001), of 4H-SiC under SiO₂. In charge +1 an unpaired electron is centred there. A carrier on such an atom counts as staying at the defect, but the place given and the model of the images don't follow it there. ", "HSE06": 1.34, "HISS": 1.34, "TASK": 0.54, "r²SCAN": 0.64}], "agreement": {"margin": 0.05, "HISS against HSE06": {"on_each_member's_sign": {"agree": 3, "disagree": 0}, "on_each_pair's_order": {"agree": 2, "disagree": 0, "too_close_to_tell": 1}, "mean_difference": 0.11, "mean_absolute_difference_as_percent_of_the_mean_size": 8.7, "mean_absolute_difference_in_changes_between_members_as_percent_of_their_mean_size": 77.3}, "TASK against HSE06": {"on_each_member's_sign": {"agree": 3, "disagree": 0}, "on_each_pair's_order": {"agree": 1, "disagree": 1, "too_close_to_tell": 1}, "mean_difference": -0.44, "mean_absolute_difference_as_percent_of_the_mean_size": 34.7, "mean_absolute_difference_in_changes_between_members_as_percent_of_their_mean_size": 254.5}, "r²SCAN against HSE06": {"on_each_member's_sign": {"agree": 3, "disagree": 0}, "on_each_pair's_order": {"agree": 1, "disagree": 1, "too_close_to_tell": 1}, "mean_difference": -0.483, "mean_absolute_difference_as_percent_of_the_mean_size": 38.2, "mean_absolute_difference_in_changes_between_members_as_percent_of_their_mean_size": 150.0}}}, {"quantity": "the level +1/0, in eV over the valence edge of 4H-SiC", "methods_and_checks": ["Plane-wave PAW DFT, with waves that fade out about a cutoff of 510 eV and end at 561, the one k-point (¼, ¼, ¼) and 0.01 eV of Gaussian smearing. The meta-GGA r²SCAN and the screened hybrid HSE06 each relaxed all the atoms, at a fixed lattice. Each cell is a periodic stack of 200 to 350 atoms or so, and a charge's images are corrected for in a model of layered dielectrics. Each charge has the lowest form that a search found near that site with the charge kept at the defect. Where a level lies outside the stack's gap, one of its charges is only metastable, and may lie several eV over a form that gives its carrier to the bands. A layer's band edges are calculated apart, in the same functional on a k-mesh, and lined up by the potential at its inner atoms. They are the bulk material's, and lack a thin layer's confinement, though a monolayer's are those of the lone sheet. A crystal's have r²SCAN's shift from spin–orbit coupling, which nothing else has, and a glass's lie in the tails of its bands. Against 10 measured levels of dangling bonds at Si and SiC under SiO₂, HSE06 was 0.58 eV off on average (28% of the gap). That failed our check, as it did no better between like cases than predicting no change. On Si its +1/0 levels were on average 0.31 eV too low (28%), and its 0/−1 levels 0.13 eV too high (12%). On SiC those of a C adatom over a second-layer C, which may not be the measured centre, were 2.01 eV too high (62%). On the hollow site, which was tried afterwards, its +1/0 level was 0.43 eV too low (13%), and its 0/−1 level 0.92 eV too high (28%). Against 46 measured levels of main-group defects in bulk crystals, placed in the middle of such stacks' channels, HSE06 gave a value for 43, and was 0.13 eV off on average (7% of the gap). That missed our marks, but beat predicting no change between like cases. Against 24 measured levels of transition metals placed likewise, HSE06 was 0.18 eV off on average (13% of the gap). That passed our check. Against 9 measured levels in insulators, which are less surely assigned, HSE06 gave a value for 7, and was 0.54 eV off on average (8% of the insulator's calculated gap), mostly too low. That missed our marks, but beat predicting no change between like cases. Against 36 measured valence offsets at insulators, HSE06 was 0.73 eV off on average (36% of their size), mostly too low. That missed our marks, but beat predicting no change between like cases. HSE06's isotropic hyperfine couplings were a median of 22% from 9 measured ones. That missed our marks, but beat predicting no change between like cases."], "members": [{"member": "5.8 Å into the 4H-SiC from interface 1, the Si face, (0001), of 4H-SiC under SiO₂ (at Si114, which was bonded to four C)", "note": "In HSE06's charge +2, +1 and 0 a neighbouring C has moved into the vacant site and left its own, which makes another defect. So a level between such a charge and another joins two different defects. In HSE06 these atoms have left their sites in the clean stack, by up to 3.0 Å: in charge +1, C97. The energies and levels of such a charge include that rearrangement.", "HSE06": 2.06, "HISS": 2.37, "TASK": 1.86, "r²SCAN": 1.67}, {"member": "3.2 Å into the 4H-SiC from interface 1, the Si face, (0001), of 4H-SiC under SiO₂ (at Si140, which was bonded to four C)", "note": "In HSE06's charge +2, +1 and 0 a neighbouring C has moved into the vacant site and left its own, which makes another defect. So a level between such a charge and another joins two different defects.", "HSE06": 1.79, "HISS": 2.11, "TASK": 1.55, "r²SCAN": 1.41}, {"member": "0.6 Å into the 4H-SiC from interface 1, the Si face, (0001), of 4H-SiC under SiO₂ (at Si168, which was bonded to three C and one O)", "note": "In HSE06's charge +2, +1 and 0 a neighbouring C has moved into the vacant site and left its own, which makes another defect. So a level between such a charge and another joins two different defects. In HSE06 these atoms have left their sites in the clean stack, by up to 3.1 Å: in charge +2, O261; in charge +1, C152, Si194 and O253; in charge 0, O253 and O261; in charge −2, −3 and −4, O253. The energies and levels of such a charge include that rearrangement. In charge −1 the atoms ended in different forms in HSE06 and r²SCAN, so part of their difference is one of structure. In HSE06's charge +2 and +1 the defect's rebonding has left Si194 short of a bond, about 4 Å away and 2.3 Å into the amorphous SiO₂ from interface 1, the Si face, (0001), of 4H-SiC under SiO₂. In charge +1 an unpaired electron is centred there. A carrier on such an atom counts as staying at the defect, but the place given and the model of the images don't follow it there. ", "HSE06": 1.86, "HISS": 2.29, "TASK": 1.88, "r²SCAN": 1.59}], "agreement": {"margin": 0.05, "HISS against HSE06": {"on_each_member's_sign": {"agree": 3, "disagree": 0}, "on_each_pair's_order": {"agree": 3, "disagree": 0}, "mean_difference": 0.353, "mean_absolute_difference_as_percent_of_the_mean_size": 18.6, "mean_absolute_difference_in_changes_between_members_as_percent_of_their_mean_size": 44.4}, "TASK against HSE06": {"on_each_member's_sign": {"agree": 3, "disagree": 0}, "on_each_pair's_order": {"agree": 2, "disagree": 0, "too_close_to_tell": 1}, "mean_difference": -0.14, "mean_absolute_difference_as_percent_of_the_mean_size": 8.1, "mean_absolute_difference_in_changes_between_members_as_percent_of_their_mean_size": 96.3}, "r²SCAN against HSE06": {"on_each_member's_sign": {"agree": 3, "disagree": 0}, "on_each_pair's_order": {"agree": 3, "disagree": 0}, "mean_difference": -0.347, "mean_absolute_difference_as_percent_of_the_mean_size": 18.2, "mean_absolute_difference_in_changes_between_members_as_percent_of_their_mean_size": 44.4}}}, {"quantity": "the level +1/−1, in eV over the valence edge of 4H-SiC", "methods_and_checks": ["Plane-wave PAW DFT, with waves that fade out about a cutoff of 510 eV and end at 561, the one k-point (¼, ¼, ¼) and 0.01 eV of Gaussian smearing. The meta-GGA r²SCAN and the screened hybrid HSE06 each relaxed all the atoms, at a fixed lattice. Each cell is a periodic stack of 200 to 350 atoms or so, and a charge's images are corrected for in a model of layered dielectrics. Each charge has the lowest form that a search found near that site with the charge kept at the defect. Where a level lies outside the stack's gap, one of its charges is only metastable, and may lie several eV over a form that gives its carrier to the bands. A layer's band edges are calculated apart, in the same functional on a k-mesh, and lined up by the potential at its inner atoms. They are the bulk material's, and lack a thin layer's confinement, though a monolayer's are those of the lone sheet. A crystal's have r²SCAN's shift from spin–orbit coupling, which nothing else has, and a glass's lie in the tails of its bands. Against 10 measured levels of dangling bonds at Si and SiC under SiO₂, HSE06 was 0.58 eV off on average (28% of the gap). That failed our check, as it did no better between like cases than predicting no change. On Si its +1/0 levels were on average 0.31 eV too low (28%), and its 0/−1 levels 0.13 eV too high (12%). On SiC those of a C adatom over a second-layer C, which may not be the measured centre, were 2.01 eV too high (62%). On the hollow site, which was tried afterwards, its +1/0 level was 0.43 eV too low (13%), and its 0/−1 level 0.92 eV too high (28%). Against 46 measured levels of main-group defects in bulk crystals, placed in the middle of such stacks' channels, HSE06 gave a value for 43, and was 0.13 eV off on average (7% of the gap). That missed our marks, but beat predicting no change between like cases. Against 24 measured levels of transition metals placed likewise, HSE06 was 0.18 eV off on average (13% of the gap). That passed our check. Against 9 measured levels in insulators, which are less surely assigned, HSE06 gave a value for 7, and was 0.54 eV off on average (8% of the insulator's calculated gap), mostly too low. That missed our marks, but beat predicting no change between like cases. Against 36 measured valence offsets at insulators, HSE06 was 0.73 eV off on average (36% of their size), mostly too low. That missed our marks, but beat predicting no change between like cases. HSE06's isotropic hyperfine couplings were a median of 22% from 9 measured ones. That missed our marks, but beat predicting no change between like cases."], "members": [{"member": "5.8 Å into the 4H-SiC from interface 1, the Si face, (0001), of 4H-SiC under SiO₂ (at Si114, which was bonded to four C)", "note": "In HSE06's charge +2, +1 and 0 a neighbouring C has moved into the vacant site and left its own, which makes another defect. So a level between such a charge and another joins two different defects. In HSE06 these atoms have left their sites in the clean stack, by up to 3.0 Å: in charge +1, C97. The energies and levels of such a charge include that rearrangement.", "HSE06": 2.19, "HISS": 2.34, "TASK": 1.48, "r²SCAN": 1.55}, {"member": "3.2 Å into the 4H-SiC from interface 1, the Si face, (0001), of 4H-SiC under SiO₂ (at Si140, which was bonded to four C)", "note": "In HSE06's charge +2, +1 and 0 a neighbouring C has moved into the vacant site and left its own, which makes another defect. So a level between such a charge and another joins two different defects.", "HSE06": 1.82, "HISS": 1.96, "TASK": 1.13, "r²SCAN": 1.17}], "agreement": {"margin": 0.05, "HISS against HSE06": {"on_each_member's_sign": {"agree": 2, "disagree": 0}, "on_each_pair's_order": {"agree": 1, "disagree": 0}, "mean_difference": 0.145, "mean_absolute_difference_as_percent_of_the_mean_size": 7.2, "mean_absolute_difference_in_changes_between_members_as_percent_of_their_mean_size": 2.7}, "TASK against HSE06": {"on_each_member's_sign": {"agree": 2, "disagree": 0}, "on_each_pair's_order": {"agree": 1, "disagree": 0}, "mean_difference": -0.7, "mean_absolute_difference_as_percent_of_the_mean_size": 34.9, "mean_absolute_difference_in_changes_between_members_as_percent_of_their_mean_size": 5.4}, "r²SCAN against HSE06": {"on_each_member's_sign": {"agree": 2, "disagree": 0}, "on_each_pair's_order": {"agree": 1, "disagree": 0}, "mean_difference": -0.645, "mean_absolute_difference_as_percent_of_the_mean_size": 32.2, "mean_absolute_difference_in_changes_between_members_as_percent_of_their_mean_size": 2.7}}}, {"quantity": "the level 0/−1, in eV over the valence edge of 4H-SiC", "methods_and_checks": ["Plane-wave PAW DFT, with waves that fade out about a cutoff of 510 eV and end at 561, the one k-point (¼, ¼, ¼) and 0.01 eV of Gaussian smearing. The meta-GGA r²SCAN and the screened hybrid HSE06 each relaxed all the atoms, at a fixed lattice. Each cell is a periodic stack of 200 to 350 atoms or so, and a charge's images are corrected for in a model of layered dielectrics. Each charge has the lowest form that a search found near that site with the charge kept at the defect. Where a level lies outside the stack's gap, one of its charges is only metastable, and may lie several eV over a form that gives its carrier to the bands. A layer's band edges are calculated apart, in the same functional on a k-mesh, and lined up by the potential at its inner atoms. They are the bulk material's, and lack a thin layer's confinement, though a monolayer's are those of the lone sheet. A crystal's have r²SCAN's shift from spin–orbit coupling, which nothing else has, and a glass's lie in the tails of its bands. Against 10 measured levels of dangling bonds at Si and SiC under SiO₂, HSE06 was 0.58 eV off on average (28% of the gap). That failed our check, as it did no better between like cases than predicting no change. On Si its +1/0 levels were on average 0.31 eV too low (28%), and its 0/−1 levels 0.13 eV too high (12%). On SiC those of a C adatom over a second-layer C, which may not be the measured centre, were 2.01 eV too high (62%). On the hollow site, which was tried afterwards, its +1/0 level was 0.43 eV too low (13%), and its 0/−1 level 0.92 eV too high (28%). Against 46 measured levels of main-group defects in bulk crystals, placed in the middle of such stacks' channels, HSE06 gave a value for 43, and was 0.13 eV off on average (7% of the gap). That missed our marks, but beat predicting no change between like cases. Against 24 measured levels of transition metals placed likewise, HSE06 was 0.18 eV off on average (13% of the gap). That passed our check. Against 9 measured levels in insulators, which are less surely assigned, HSE06 gave a value for 7, and was 0.54 eV off on average (8% of the insulator's calculated gap), mostly too low. That missed our marks, but beat predicting no change between like cases. Against 36 measured valence offsets at insulators, HSE06 was 0.73 eV off on average (36% of their size), mostly too low. That missed our marks, but beat predicting no change between like cases. HSE06's isotropic hyperfine couplings were a median of 22% from 9 measured ones. That missed our marks, but beat predicting no change between like cases."], "members": [{"member": "5.8 Å into the 4H-SiC from interface 1, the Si face, (0001), of 4H-SiC under SiO₂ (at Si114, which was bonded to four C)", "note": "In HSE06's charge +2, +1 and 0 a neighbouring C has moved into the vacant site and left its own, which makes another defect. So a level between such a charge and another joins two different defects. In HSE06 these atoms have left their sites in the clean stack, by up to 3.0 Å: in charge +1, C97. The energies and levels of such a charge include that rearrangement.", "HSE06": 2.32, "HISS": 2.31, "TASK": 1.1, "r²SCAN": 1.43}, {"member": "3.2 Å into the 4H-SiC from interface 1, the Si face, (0001), of 4H-SiC under SiO₂ (at Si140, which was bonded to four C)", "note": "In HSE06's charge +2, +1 and 0 a neighbouring C has moved into the vacant site and left its own, which makes another defect. So a level between such a charge and another joins two different defects.", "HSE06": 1.85, "HISS": 1.8, "TASK": 0.71, "r²SCAN": 0.92}, {"member": "0.6 Å into the 4H-SiC from interface 1, the Si face, (0001), of 4H-SiC under SiO₂ (at Si168, which was bonded to three C and one O)", "note": "In HSE06 these two charges are never the lowest together. In HSE06's charge +2, +1 and 0 a neighbouring C has moved into the vacant site and left its own, which makes another defect. So a level between such a charge and another joins two different defects. In HSE06 these atoms have left their sites in the clean stack, by up to 3.1 Å: in charge +2, O261; in charge +1, C152, Si194 and O253; in charge 0, O253 and O261; in charge −2, −3 and −4, O253. The energies and levels of such a charge include that rearrangement. In charge −1 the atoms ended in different forms in HSE06 and r²SCAN, so part of their difference is one of structure. In HSE06's charge +2 and +1 the defect's rebonding has left Si194 short of a bond, about 4 Å away and 2.3 Å into the amorphous SiO₂ from interface 1, the Si face, (0001), of 4H-SiC under SiO₂. In charge +1 an unpaired electron is centred there. A carrier on such an atom counts as staying at the defect, but the place given and the model of the images don't follow it there. ", "HSE06": 2.42, "HISS": 2.83, "TASK": 1.8, "r²SCAN": 1.82}], "agreement": {"margin": 0.05, "HISS against HSE06": {"on_each_member's_sign": {"agree": 3, "disagree": 0}, "on_each_pair's_order": {"agree": 3, "disagree": 0}, "mean_difference": 0.117, "mean_absolute_difference_as_percent_of_the_mean_size": 7.1, "mean_absolute_difference_in_changes_between_members_as_percent_of_their_mean_size": 80.7}, "TASK against HSE06": {"on_each_member's_sign": {"agree": 3, "disagree": 0}, "on_each_pair's_order": {"agree": 3, "disagree": 0}, "mean_difference": -0.993, "mean_absolute_difference_as_percent_of_the_mean_size": 45.2, "mean_absolute_difference_in_changes_between_members_as_percent_of_their_mean_size": 105.3}, "r²SCAN against HSE06": {"on_each_member's_sign": {"agree": 3, "disagree": 0}, "on_each_pair's_order": {"agree": 3, "disagree": 0}, "mean_difference": -0.807, "mean_absolute_difference_as_percent_of_the_mean_size": 36.7, "mean_absolute_difference_in_changes_between_members_as_percent_of_their_mean_size": 57.9}}}, {"quantity": "the level −1/−2, in eV over the valence edge of 4H-SiC", "methods_and_checks": ["Plane-wave PAW DFT, with waves that fade out about a cutoff of 510 eV and end at 561, the one k-point (¼, ¼, ¼) and 0.01 eV of Gaussian smearing. The meta-GGA r²SCAN and the screened hybrid HSE06 each relaxed all the atoms, at a fixed lattice. Each cell is a periodic stack of 200 to 350 atoms or so, and a charge's images are corrected for in a model of layered dielectrics. Each charge has the lowest form that a search found near that site with the charge kept at the defect. Where a level lies outside the stack's gap, one of its charges is only metastable, and may lie several eV over a form that gives its carrier to the bands. A layer's band edges are calculated apart, in the same functional on a k-mesh, and lined up by the potential at its inner atoms. They are the bulk material's, and lack a thin layer's confinement, though a monolayer's are those of the lone sheet. A crystal's have r²SCAN's shift from spin–orbit coupling, which nothing else has, and a glass's lie in the tails of its bands. Against 10 measured levels of dangling bonds at Si and SiC under SiO₂, HSE06 was 0.58 eV off on average (28% of the gap). That failed our check, as it did no better between like cases than predicting no change. On Si its +1/0 levels were on average 0.31 eV too low (28%), and its 0/−1 levels 0.13 eV too high (12%). On SiC those of a C adatom over a second-layer C, which may not be the measured centre, were 2.01 eV too high (62%). On the hollow site, which was tried afterwards, its +1/0 level was 0.43 eV too low (13%), and its 0/−1 level 0.92 eV too high (28%). Against 46 measured levels of main-group defects in bulk crystals, placed in the middle of such stacks' channels, HSE06 gave a value for 43, and was 0.13 eV off on average (7% of the gap). That missed our marks, but beat predicting no change between like cases. Against 24 measured levels of transition metals placed likewise, HSE06 was 0.18 eV off on average (13% of the gap). That passed our check. Against 9 measured levels in insulators, which are less surely assigned, HSE06 gave a value for 7, and was 0.54 eV off on average (8% of the insulator's calculated gap), mostly too low. That missed our marks, but beat predicting no change between like cases. Against 36 measured valence offsets at insulators, HSE06 was 0.73 eV off on average (36% of their size), mostly too low. That missed our marks, but beat predicting no change between like cases. HSE06's isotropic hyperfine couplings were a median of 22% from 9 measured ones. That missed our marks, but beat predicting no change between like cases."], "members": [{"member": "5.8 Å into the 4H-SiC from interface 1, the Si face, (0001), of 4H-SiC under SiO₂ (at Si114, which was bonded to four C)", "note": "In HSE06's charge +2, +1 and 0 a neighbouring C has moved into the vacant site and left its own, which makes another defect. So a level between such a charge and another joins two different defects. In HSE06 these atoms have left their sites in the clean stack, by up to 3.0 Å: in charge +1, C97. The energies and levels of such a charge include that rearrangement.", "HSE06": 2.5, "HISS": 2.93, "TASK": 2.09, "r²SCAN": 2.11}, {"member": "3.2 Å into the 4H-SiC from interface 1, the Si face, (0001), of 4H-SiC under SiO₂ (at Si140, which was bonded to four C)", "note": "In HSE06's charge +2, +1 and 0 a neighbouring C has moved into the vacant site and left its own, which makes another defect. So a level between such a charge and another joins two different defects.", "HSE06": 1.97, "HISS": 2.47, "TASK": 1.56, "r²SCAN": 1.58}, {"member": "0.6 Å into the 4H-SiC from interface 1, the Si face, (0001), of 4H-SiC under SiO₂ (at Si168, which was bonded to three C and one O)", "note": "In HSE06 these two charges are never the lowest together. In HSE06's charge +2, +1 and 0 a neighbouring C has moved into the vacant site and left its own, which makes another defect. So a level between such a charge and another joins two different defects. In HSE06 these atoms have left their sites in the clean stack, by up to 3.1 Å: in charge +2, O261; in charge +1, C152, Si194 and O253; in charge 0, O253 and O261; in charge −2, −3 and −4, O253. The energies and levels of such a charge include that rearrangement. In charge −1 the atoms ended in different forms in HSE06 and r²SCAN, so part of their difference is one of structure. In HSE06's charge +2 and +1 the defect's rebonding has left Si194 short of a bond, about 4 Å away and 2.3 Å into the amorphous SiO₂ from interface 1, the Si face, (0001), of 4H-SiC under SiO₂. In charge +1 an unpaired electron is centred there. A carrier on such an atom counts as staying at the defect, but the place given and the model of the images don't follow it there. ", "HSE06": 2.12, "HISS": 2.46, "TASK": 1.39, "r²SCAN": 1.56}], "agreement": {"margin": 0.05, "HISS against HSE06": {"on_each_member's_sign": {"agree": 3, "disagree": 0}, "on_each_pair's_order": {"agree": 2, "disagree": 0, "too_close_to_tell": 1}, "mean_difference": 0.423, "mean_absolute_difference_as_percent_of_the_mean_size": 19.3, "mean_absolute_difference_in_changes_between_members_as_percent_of_their_mean_size": 30.2}, "TASK against HSE06": {"on_each_member's_sign": {"agree": 3, "disagree": 0}, "on_each_pair's_order": {"agree": 2, "disagree": 1}, "mean_difference": -0.517, "mean_absolute_difference_as_percent_of_the_mean_size": 23.5, "mean_absolute_difference_in_changes_between_members_as_percent_of_their_mean_size": 60.4}, "r²SCAN against HSE06": {"on_each_member's_sign": {"agree": 3, "disagree": 0}, "on_each_pair's_order": {"agree": 2, "disagree": 0, "too_close_to_tell": 1}, "mean_difference": -0.447, "mean_absolute_difference_as_percent_of_the_mean_size": 20.3, "mean_absolute_difference_in_changes_between_members_as_percent_of_their_mean_size": 32.1}}}, {"quantity": "the level −2/−3, in eV over the valence edge of 4H-SiC", "methods_and_checks": ["Plane-wave PAW DFT, with waves that fade out about a cutoff of 510 eV and end at 561, the one k-point (¼, ¼, ¼) and 0.01 eV of Gaussian smearing. The meta-GGA r²SCAN and the screened hybrid HSE06 each relaxed all the atoms, at a fixed lattice. Each cell is a periodic stack of 200 to 350 atoms or so, and a charge's images are corrected for in a model of layered dielectrics. Each charge has the lowest form that a search found near that site with the charge kept at the defect. Where a level lies outside the stack's gap, one of its charges is only metastable, and may lie several eV over a form that gives its carrier to the bands. A layer's band edges are calculated apart, in the same functional on a k-mesh, and lined up by the potential at its inner atoms. They are the bulk material's, and lack a thin layer's confinement, though a monolayer's are those of the lone sheet. A crystal's have r²SCAN's shift from spin–orbit coupling, which nothing else has, and a glass's lie in the tails of its bands. Against 10 measured levels of dangling bonds at Si and SiC under SiO₂, HSE06 was 0.58 eV off on average (28% of the gap). That failed our check, as it did no better between like cases than predicting no change. On Si its +1/0 levels were on average 0.31 eV too low (28%), and its 0/−1 levels 0.13 eV too high (12%). On SiC those of a C adatom over a second-layer C, which may not be the measured centre, were 2.01 eV too high (62%). On the hollow site, which was tried afterwards, its +1/0 level was 0.43 eV too low (13%), and its 0/−1 level 0.92 eV too high (28%). Against 46 measured levels of main-group defects in bulk crystals, placed in the middle of such stacks' channels, HSE06 gave a value for 43, and was 0.13 eV off on average (7% of the gap). That missed our marks, but beat predicting no change between like cases. Against 24 measured levels of transition metals placed likewise, HSE06 was 0.18 eV off on average (13% of the gap). That passed our check. Against 9 measured levels in insulators, which are less surely assigned, HSE06 gave a value for 7, and was 0.54 eV off on average (8% of the insulator's calculated gap), mostly too low. That missed our marks, but beat predicting no change between like cases. Against 36 measured valence offsets at insulators, HSE06 was 0.73 eV off on average (36% of their size), mostly too low. That missed our marks, but beat predicting no change between like cases. HSE06's isotropic hyperfine couplings were a median of 22% from 9 measured ones. That missed our marks, but beat predicting no change between like cases."], "members": [{"member": "5.8 Å into the 4H-SiC from interface 1, the Si face, (0001), of 4H-SiC under SiO₂ (at Si114, which was bonded to four C)", "note": "In HSE06's charge +2, +1 and 0 a neighbouring C has moved into the vacant site and left its own, which makes another defect. So a level between such a charge and another joins two different defects. In HSE06 these atoms have left their sites in the clean stack, by up to 3.0 Å: in charge +1, C97. The energies and levels of such a charge include that rearrangement.", "HSE06": 2.91, "HISS": 3.33, "TASK": 2.57, "r²SCAN": 2.56}, {"member": "3.2 Å into the 4H-SiC from interface 1, the Si face, (0001), of 4H-SiC under SiO₂ (at Si140, which was bonded to four C)", "note": "In HSE06's charge +2, +1 and 0 a neighbouring C has moved into the vacant site and left its own, which makes another defect. So a level between such a charge and another joins two different defects.", "HSE06": 2.8, "HISS": 3.18, "TASK": 2.45, "r²SCAN": 2.43}, {"member": "0.6 Å into the 4H-SiC from interface 1, the Si face, (0001), of 4H-SiC under SiO₂ (at Si168, which was bonded to three C and one O)", "note": "In HSE06's charge +2, +1 and 0 a neighbouring C has moved into the vacant site and left its own, which makes another defect. So a level between such a charge and another joins two different defects. In HSE06 these atoms have left their sites in the clean stack, by up to 3.1 Å: in charge +2, O261; in charge +1, C152, Si194 and O253; in charge 0, O253 and O261; in charge −2, −3 and −4, O253. The energies and levels of such a charge include that rearrangement. In charge −1 the atoms ended in different forms in HSE06 and r²SCAN, so part of their difference is one of structure. In HSE06's charge +2 and +1 the defect's rebonding has left Si194 short of a bond, about 4 Å away and 2.3 Å into the amorphous SiO₂ from interface 1, the Si face, (0001), of 4H-SiC under SiO₂. In charge +1 an unpaired electron is centred there. A carrier on such an atom counts as staying at the defect, but the place given and the model of the images don't follow it there. ", "HSE06": 2.97, "HISS": 3.42, "TASK": 2.58, "r²SCAN": 2.59}], "agreement": {"margin": 0.05, "HISS against HSE06": {"on_each_member's_sign": {"agree": 3, "disagree": 0}, "on_each_pair's_order": {"agree": 3, "disagree": 0}, "mean_difference": 0.417, "mean_absolute_difference_as_percent_of_the_mean_size": 14.4, "mean_absolute_difference_in_changes_between_members_as_percent_of_their_mean_size": 41.2}, "TASK against HSE06": {"on_each_member's_sign": {"agree": 3, "disagree": 0}, "on_each_pair's_order": {"agree": 2, "disagree": 0, "too_close_to_tell": 1}, "mean_difference": -0.36, "mean_absolute_difference_as_percent_of_the_mean_size": 12.4, "mean_absolute_difference_in_changes_between_members_as_percent_of_their_mean_size": 29.4}, "r²SCAN against HSE06": {"on_each_member's_sign": {"agree": 3, "disagree": 0}, "on_each_pair's_order": {"agree": 2, "disagree": 0, "too_close_to_tell": 1}, "mean_difference": -0.367, "mean_absolute_difference_as_percent_of_the_mean_size": 12.7, "mean_absolute_difference_in_changes_between_members_as_percent_of_their_mean_size": 17.6}}}, {"quantity": "the level −3/−4, in eV over the valence edge of 4H-SiC", "methods_and_checks": ["Plane-wave PAW DFT, with waves that fade out about a cutoff of 510 eV and end at 561, the one k-point (¼, ¼, ¼) and 0.01 eV of Gaussian smearing. The meta-GGA r²SCAN and the screened hybrid HSE06 each relaxed all the atoms, at a fixed lattice. Each cell is a periodic stack of 200 to 350 atoms or so, and a charge's images are corrected for in a model of layered dielectrics. Each charge has the lowest form that a search found near that site with the charge kept at the defect. Where a level lies outside the stack's gap, one of its charges is only metastable, and may lie several eV over a form that gives its carrier to the bands. A layer's band edges are calculated apart, in the same functional on a k-mesh, and lined up by the potential at its inner atoms. They are the bulk material's, and lack a thin layer's confinement, though a monolayer's are those of the lone sheet. A crystal's have r²SCAN's shift from spin–orbit coupling, which nothing else has, and a glass's lie in the tails of its bands. Against 10 measured levels of dangling bonds at Si and SiC under SiO₂, HSE06 was 0.58 eV off on average (28% of the gap). That failed our check, as it did no better between like cases than predicting no change. On Si its +1/0 levels were on average 0.31 eV too low (28%), and its 0/−1 levels 0.13 eV too high (12%). On SiC those of a C adatom over a second-layer C, which may not be the measured centre, were 2.01 eV too high (62%). On the hollow site, which was tried afterwards, its +1/0 level was 0.43 eV too low (13%), and its 0/−1 level 0.92 eV too high (28%). Against 46 measured levels of main-group defects in bulk crystals, placed in the middle of such stacks' channels, HSE06 gave a value for 43, and was 0.13 eV off on average (7% of the gap). That missed our marks, but beat predicting no change between like cases. Against 24 measured levels of transition metals placed likewise, HSE06 was 0.18 eV off on average (13% of the gap). That passed our check. Against 9 measured levels in insulators, which are less surely assigned, HSE06 gave a value for 7, and was 0.54 eV off on average (8% of the insulator's calculated gap), mostly too low. That missed our marks, but beat predicting no change between like cases. Against 36 measured valence offsets at insulators, HSE06 was 0.73 eV off on average (36% of their size), mostly too low. That missed our marks, but beat predicting no change between like cases. HSE06's isotropic hyperfine couplings were a median of 22% from 9 measured ones. That missed our marks, but beat predicting no change between like cases."], "members": [{"member": "5.8 Å into the 4H-SiC from interface 1, the Si face, (0001), of 4H-SiC under SiO₂ (at Si114, which was bonded to four C)", "note": "In HSE06's charge +2, +1 and 0 a neighbouring C has moved into the vacant site and left its own, which makes another defect. So a level between such a charge and another joins two different defects. In HSE06 these atoms have left their sites in the clean stack, by up to 3.0 Å: in charge +1, C97. The energies and levels of such a charge include that rearrangement.", "HSE06": 3.48, "HISS": 4.02, "TASK": 3.07, "r²SCAN": 3.03}, {"member": "3.2 Å into the 4H-SiC from interface 1, the Si face, (0001), of 4H-SiC under SiO₂ (at Si140, which was bonded to four C)", "note": "In HSE06's charge +2, +1 and 0 a neighbouring C has moved into the vacant site and left its own, which makes another defect. So a level between such a charge and another joins two different defects.", "HSE06": 3.31, "HISS": 3.76, "TASK": 2.99, "r²SCAN": 2.94}, {"member": "0.6 Å into the 4H-SiC from interface 1, the Si face, (0001), of 4H-SiC under SiO₂ (at Si168, which was bonded to three C and one O)", "note": "In HSE06's charge +2, +1 and 0 a neighbouring C has moved into the vacant site and left its own, which makes another defect. So a level between such a charge and another joins two different defects. In HSE06 these atoms have left their sites in the clean stack, by up to 3.1 Å: in charge +2, O261; in charge +1, C152, Si194 and O253; in charge 0, O253 and O261; in charge −2, −3 and −4, O253. The energies and levels of such a charge include that rearrangement. In charge −1 the atoms ended in different forms in HSE06 and r²SCAN, so part of their difference is one of structure. In HSE06's charge +2 and +1 the defect's rebonding has left Si194 short of a bond, about 4 Å away and 2.3 Å into the amorphous SiO₂ from interface 1, the Si face, (0001), of 4H-SiC under SiO₂. In charge +1 an unpaired electron is centred there. A carrier on such an atom counts as staying at the defect, but the place given and the model of the images don't follow it there. ", "HSE06": 3.61, "HISS": 4.11, "TASK": 3.26, "r²SCAN": 3.12}], "agreement": {"margin": 0.05, "HISS against HSE06": {"on_each_member's_sign": {"agree": 3, "disagree": 0}, "on_each_pair's_order": {"agree": 3, "disagree": 0}, "mean_difference": 0.497, "mean_absolute_difference_as_percent_of_the_mean_size": 14.3, "mean_absolute_difference_in_changes_between_members_as_percent_of_their_mean_size": 30.0}, "TASK against HSE06": {"on_each_member's_sign": {"agree": 3, "disagree": 0}, "on_each_pair's_order": {"agree": 3, "disagree": 0}, "mean_difference": -0.36, "mean_absolute_difference_as_percent_of_the_mean_size": 10.4, "mean_absolute_difference_in_changes_between_members_as_percent_of_their_mean_size": 30.0}, "r²SCAN against HSE06": {"on_each_member's_sign": {"agree": 3, "disagree": 0}, "on_each_pair's_order": {"agree": 3, "disagree": 0}, "mean_difference": -0.437, "mean_absolute_difference_as_percent_of_the_mean_size": 12.6, "mean_absolute_difference_in_changes_between_members_as_percent_of_their_mean_size": 40.0}}}, {"quantity": "the formation energy of charge +2, in eV, with atoms exchanged with their elements and the Fermi level at the valence edge of 4H-SiC", "methods_and_checks": ["Plane-wave PAW DFT, with waves that fade out about a cutoff of 510 eV and end at 561, the one k-point (¼, ¼, ¼) and 0.01 eV of Gaussian smearing. The meta-GGA r²SCAN and the screened hybrid HSE06 each relaxed all the atoms, at a fixed lattice. Each cell is a periodic stack of 200 to 350 atoms or so, and a charge's images are corrected for in a model of layered dielectrics. Each charge has the lowest form that a search found near that site with the charge kept at the defect. Where a level lies outside the stack's gap, one of its charges is only metastable, and may lie several eV over a form that gives its carrier to the bands. A layer's band edges are calculated apart, in the same functional on a k-mesh, and lined up by the potential at its inner atoms. They are the bulk material's, and lack a thin layer's confinement, though a monolayer's are those of the lone sheet. A crystal's have r²SCAN's shift from spin–orbit coupling, which nothing else has, and a glass's lie in the tails of its bands. Against 10 measured levels of dangling bonds at Si and SiC under SiO₂, HSE06 was 0.58 eV off on average (28% of the gap). That failed our check, as it did no better between like cases than predicting no change. On Si its +1/0 levels were on average 0.31 eV too low (28%), and its 0/−1 levels 0.13 eV too high (12%). On SiC those of a C adatom over a second-layer C, which may not be the measured centre, were 2.01 eV too high (62%). On the hollow site, which was tried afterwards, its +1/0 level was 0.43 eV too low (13%), and its 0/−1 level 0.92 eV too high (28%). Against 46 measured levels of main-group defects in bulk crystals, placed in the middle of such stacks' channels, HSE06 gave a value for 43, and was 0.13 eV off on average (7% of the gap). That missed our marks, but beat predicting no change between like cases. Against 24 measured levels of transition metals placed likewise, HSE06 was 0.18 eV off on average (13% of the gap). That passed our check. Against 9 measured levels in insulators, which are less surely assigned, HSE06 gave a value for 7, and was 0.54 eV off on average (8% of the insulator's calculated gap), mostly too low. That missed our marks, but beat predicting no change between like cases. Against 36 measured valence offsets at insulators, HSE06 was 0.73 eV off on average (36% of their size), mostly too low. That missed our marks, but beat predicting no change between like cases. HSE06's isotropic hyperfine couplings were a median of 22% from 9 measured ones. That missed our marks, but beat predicting no change between like cases."], "members": [{"member": "5.8 Å into the 4H-SiC from interface 1, the Si face, (0001), of 4H-SiC under SiO₂ (at Si114, which was bonded to four C)", "note": "In HSE06's charge +2, +1 and 0 a neighbouring C has moved into the vacant site and left its own, which makes another defect. So a level between such a charge and another joins two different defects. In HSE06 these atoms have left their sites in the clean stack, by up to 3.0 Å: in charge +1, C97. The energies and levels of such a charge include that rearrangement.", "HSE06": 3.77, "HISS": 3.8, "r²SCAN": 4.53}, {"member": "3.2 Å into the 4H-SiC from interface 1, the Si face, (0001), of 4H-SiC under SiO₂ (at Si140, which was bonded to four C)", "note": "In HSE06's charge +2, +1 and 0 a neighbouring C has moved into the vacant site and left its own, which makes another defect. So a level between such a charge and another joins two different defects.", "HSE06": 4.38, "HISS": 4.44, "r²SCAN": 5.12}, {"member": "0.6 Å into the 4H-SiC from interface 1, the Si face, (0001), of 4H-SiC under SiO₂ (at Si168, which was bonded to three C and one O)", "note": "In HSE06's charge +2, +1 and 0 a neighbouring C has moved into the vacant site and left its own, which makes another defect. So a level between such a charge and another joins two different defects. In HSE06 these atoms have left their sites in the clean stack, by up to 3.1 Å: in charge +2, O261; in charge +1, C152, Si194 and O253; in charge 0, O253 and O261; in charge −2, −3 and −4, O253. The energies and levels of such a charge include that rearrangement. In charge −1 the atoms ended in different forms in HSE06 and r²SCAN, so part of their difference is one of structure. In HSE06's charge +2 and +1 the defect's rebonding has left Si194 short of a bond, about 4 Å away and 2.3 Å into the amorphous SiO₂ from interface 1, the Si face, (0001), of 4H-SiC under SiO₂. In charge +1 an unpaired electron is centred there. A carrier on such an atom counts as staying at the defect, but the place given and the model of the images don't follow it there. ", "HSE06": 3.96, "HISS": 3.89, "r²SCAN": 4.88}], "agreement": {"margin": 0.05, "all methods": {"on_each_member's_sign": {"agree": 3, "disagree": 0}, "on_each_pair's_order": {"agree": 3, "disagree": 0}}, "HISS against HSE06": {"on_each_member's_sign": {"agree": 3, "disagree": 0}, "on_each_pair's_order": {"agree": 3, "disagree": 0}, "mean_difference": 0.00667, "mean_absolute_difference_as_percent_of_the_mean_size": 1.3, "mean_absolute_difference_in_changes_between_members_as_percent_of_their_mean_size": 21.3}, "r²SCAN against HSE06": {"on_each_member's_sign": {"agree": 3, "disagree": 0}, "on_each_pair's_order": {"agree": 3, "disagree": 0}, "mean_difference": 0.807, "mean_absolute_difference_as_percent_of_the_mean_size": 20.0, "mean_absolute_difference_in_changes_between_members_as_percent_of_their_mean_size": 29.5}}}, {"quantity": "the formation energy of charge +1, in eV, with atoms exchanged with their elements and the Fermi level at the valence edge of 4H-SiC", "methods_and_checks": ["Plane-wave PAW DFT, with waves that fade out about a cutoff of 510 eV and end at 561, the one k-point (¼, ¼, ¼) and 0.01 eV of Gaussian smearing. The meta-GGA r²SCAN and the screened hybrid HSE06 each relaxed all the atoms, at a fixed lattice. Each cell is a periodic stack of 200 to 350 atoms or so, and a charge's images are corrected for in a model of layered dielectrics. Each charge has the lowest form that a search found near that site with the charge kept at the defect. Where a level lies outside the stack's gap, one of its charges is only metastable, and may lie several eV over a form that gives its carrier to the bands. A layer's band edges are calculated apart, in the same functional on a k-mesh, and lined up by the potential at its inner atoms. They are the bulk material's, and lack a thin layer's confinement, though a monolayer's are those of the lone sheet. A crystal's have r²SCAN's shift from spin–orbit coupling, which nothing else has, and a glass's lie in the tails of its bands. Against 10 measured levels of dangling bonds at Si and SiC under SiO₂, HSE06 was 0.58 eV off on average (28% of the gap). That failed our check, as it did no better between like cases than predicting no change. On Si its +1/0 levels were on average 0.31 eV too low (28%), and its 0/−1 levels 0.13 eV too high (12%). On SiC those of a C adatom over a second-layer C, which may not be the measured centre, were 2.01 eV too high (62%). On the hollow site, which was tried afterwards, its +1/0 level was 0.43 eV too low (13%), and its 0/−1 level 0.92 eV too high (28%). Against 46 measured levels of main-group defects in bulk crystals, placed in the middle of such stacks' channels, HSE06 gave a value for 43, and was 0.13 eV off on average (7% of the gap). That missed our marks, but beat predicting no change between like cases. Against 24 measured levels of transition metals placed likewise, HSE06 was 0.18 eV off on average (13% of the gap). That passed our check. Against 9 measured levels in insulators, which are less surely assigned, HSE06 gave a value for 7, and was 0.54 eV off on average (8% of the insulator's calculated gap), mostly too low. That missed our marks, but beat predicting no change between like cases. Against 36 measured valence offsets at insulators, HSE06 was 0.73 eV off on average (36% of their size), mostly too low. That missed our marks, but beat predicting no change between like cases. HSE06's isotropic hyperfine couplings were a median of 22% from 9 measured ones. That missed our marks, but beat predicting no change between like cases."], "members": [{"member": "5.8 Å into the 4H-SiC from interface 1, the Si face, (0001), of 4H-SiC under SiO₂ (at Si114, which was bonded to four C)", "note": "In HSE06's charge +2, +1 and 0 a neighbouring C has moved into the vacant site and left its own, which makes another defect. So a level between such a charge and another joins two different defects. In HSE06 these atoms have left their sites in the clean stack, by up to 3.0 Å: in charge +1, C97. The energies and levels of such a charge include that rearrangement.", "HSE06": 5.11, "HISS": 5.31, "r²SCAN": 5.48}, {"member": "3.2 Å into the 4H-SiC from interface 1, the Si face, (0001), of 4H-SiC under SiO₂ (at Si140, which was bonded to four C)", "note": "In HSE06's charge +2, +1 and 0 a neighbouring C has moved into the vacant site and left its own, which makes another defect. So a level between such a charge and another joins two different defects.", "HSE06": 5.5, "HISS": 5.72, "r²SCAN": 5.87}, {"member": "0.6 Å into the 4H-SiC from interface 1, the Si face, (0001), of 4H-SiC under SiO₂ (at Si168, which was bonded to three C and one O)", "note": "In HSE06's charge +2, +1 and 0 a neighbouring C has moved into the vacant site and left its own, which makes another defect. So a level between such a charge and another joins two different defects. In HSE06 these atoms have left their sites in the clean stack, by up to 3.1 Å: in charge +2, O261; in charge +1, C152, Si194 and O253; in charge 0, O253 and O261; in charge −2, −3 and −4, O253. The energies and levels of such a charge include that rearrangement. In charge −1 the atoms ended in different forms in HSE06 and r²SCAN, so part of their difference is one of structure. In HSE06's charge +2 and +1 the defect's rebonding has left Si194 short of a bond, about 4 Å away and 2.3 Å into the amorphous SiO₂ from interface 1, the Si face, (0001), of 4H-SiC under SiO₂. In charge +1 an unpaired electron is centred there. A carrier on such an atom counts as staying at the defect, but the place given and the model of the images don't follow it there. ", "HSE06": 5.3, "HISS": 5.22, "r²SCAN": 5.52}], "agreement": {"margin": 0.05, "all methods": {"on_each_member's_sign": {"agree": 3, "disagree": 0}, "on_each_pair's_order": {"agree": 2, "disagree": 1}}, "HISS against HSE06": {"on_each_member's_sign": {"agree": 3, "disagree": 0}, "on_each_pair's_order": {"agree": 2, "disagree": 1}, "mean_difference": 0.113, "mean_absolute_difference_as_percent_of_the_mean_size": 3.1, "mean_absolute_difference_in_changes_between_members_as_percent_of_their_mean_size": 76.9}, "r²SCAN against HSE06": {"on_each_member's_sign": {"agree": 3, "disagree": 0}, "on_each_pair's_order": {"agree": 2, "disagree": 0, "too_close_to_tell": 1}, "mean_difference": 0.32, "mean_absolute_difference_as_percent_of_the_mean_size": 6.0, "mean_absolute_difference_in_changes_between_members_as_percent_of_their_mean_size": 38.5}}}, {"quantity": "the formation energy of charge 0, in eV, with atoms exchanged with their elements", "methods_and_checks": ["Plane-wave PAW DFT, with waves that fade out about a cutoff of 510 eV and end at 561, the one k-point (¼, ¼, ¼) and 0.01 eV of Gaussian smearing. The meta-GGA r²SCAN and the screened hybrid HSE06 each relaxed all the atoms, at a fixed lattice. Each cell is a periodic stack of 200 to 350 atoms or so, and a charge's images are corrected for in a model of layered dielectrics. Each charge has the lowest form that a search found near that site with the charge kept at the defect. Where a level lies outside the stack's gap, one of its charges is only metastable, and may lie several eV over a form that gives its carrier to the bands. A layer's band edges are calculated apart, in the same functional on a k-mesh, and lined up by the potential at its inner atoms. They are the bulk material's, and lack a thin layer's confinement, though a monolayer's are those of the lone sheet. A crystal's have r²SCAN's shift from spin–orbit coupling, which nothing else has, and a glass's lie in the tails of its bands. Against 10 measured levels of dangling bonds at Si and SiC under SiO₂, HSE06 was 0.58 eV off on average (28% of the gap). That failed our check, as it did no better between like cases than predicting no change. On Si its +1/0 levels were on average 0.31 eV too low (28%), and its 0/−1 levels 0.13 eV too high (12%). On SiC those of a C adatom over a second-layer C, which may not be the measured centre, were 2.01 eV too high (62%). On the hollow site, which was tried afterwards, its +1/0 level was 0.43 eV too low (13%), and its 0/−1 level 0.92 eV too high (28%). Against 46 measured levels of main-group defects in bulk crystals, placed in the middle of such stacks' channels, HSE06 gave a value for 43, and was 0.13 eV off on average (7% of the gap). That missed our marks, but beat predicting no change between like cases. Against 24 measured levels of transition metals placed likewise, HSE06 was 0.18 eV off on average (13% of the gap). That passed our check. Against 9 measured levels in insulators, which are less surely assigned, HSE06 gave a value for 7, and was 0.54 eV off on average (8% of the insulator's calculated gap), mostly too low. That missed our marks, but beat predicting no change between like cases. Against 36 measured valence offsets at insulators, HSE06 was 0.73 eV off on average (36% of their size), mostly too low. That missed our marks, but beat predicting no change between like cases. HSE06's isotropic hyperfine couplings were a median of 22% from 9 measured ones. That missed our marks, but beat predicting no change between like cases."], "members": [{"member": "5.8 Å into the 4H-SiC from interface 1, the Si face, (0001), of 4H-SiC under SiO₂ (at Si114, which was bonded to four C)", "note": "In HSE06's charge +2, +1 and 0 a neighbouring C has moved into the vacant site and left its own, which makes another defect. So a level between such a charge and another joins two different defects. In HSE06 these atoms have left their sites in the clean stack, by up to 3.0 Å: in charge +1, C97. The energies and levels of such a charge include that rearrangement.", "HSE06": 7.17, "HISS": 7.68, "r²SCAN": 7.15}, {"member": "3.2 Å into the 4H-SiC from interface 1, the Si face, (0001), of 4H-SiC under SiO₂ (at Si140, which was bonded to four C)", "note": "In HSE06's charge +2, +1 and 0 a neighbouring C has moved into the vacant site and left its own, which makes another defect. So a level between such a charge and another joins two different defects.", "HSE06": 7.3, "HISS": 7.83, "r²SCAN": 7.28}, {"member": "0.6 Å into the 4H-SiC from interface 1, the Si face, (0001), of 4H-SiC under SiO₂ (at Si168, which was bonded to three C and one O)", "note": "In HSE06's charge +2, +1 and 0 a neighbouring C has moved into the vacant site and left its own, which makes another defect. So a level between such a charge and another joins two different defects. In HSE06 these atoms have left their sites in the clean stack, by up to 3.1 Å: in charge +2, O261; in charge +1, C152, Si194 and O253; in charge 0, O253 and O261; in charge −2, −3 and −4, O253. The energies and levels of such a charge include that rearrangement. In charge −1 the atoms ended in different forms in HSE06 and r²SCAN, so part of their difference is one of structure. In HSE06's charge +2 and +1 the defect's rebonding has left Si194 short of a bond, about 4 Å away and 2.3 Å into the amorphous SiO₂ from interface 1, the Si face, (0001), of 4H-SiC under SiO₂. In charge +1 an unpaired electron is centred there. A carrier on such an atom counts as staying at the defect, but the place given and the model of the images don't follow it there. ", "HSE06": 7.15, "HISS": 7.52, "r²SCAN": 7.11}], "agreement": {"margin": 0.05, "all methods": {"on_each_member's_sign": {"agree": 3, "disagree": 0}, "on_each_pair's_order": {"agree": 2, "disagree": 0, "too_close_to_tell": 1}}, "HISS against HSE06": {"on_each_member's_sign": {"agree": 3, "disagree": 0}, "on_each_pair's_order": {"agree": 2, "disagree": 0, "too_close_to_tell": 1}, "mean_difference": 0.47, "mean_absolute_difference_as_percent_of_the_mean_size": 6.5, "mean_absolute_difference_in_changes_between_members_as_percent_of_their_mean_size": 106.7}, "r²SCAN against HSE06": {"on_each_member's_sign": {"agree": 3, "disagree": 0}, "on_each_pair's_order": {"agree": 2, "disagree": 0, "too_close_to_tell": 1}, "mean_difference": -0.0267, "mean_absolute_difference_as_percent_of_the_mean_size": 0.4, "mean_absolute_difference_in_changes_between_members_as_percent_of_their_mean_size": 13.3}}}, {"quantity": "the formation energy of charge −1, in eV, with atoms exchanged with their elements and the Fermi level at the valence edge of 4H-SiC", "methods_and_checks": ["Plane-wave PAW DFT, with waves that fade out about a cutoff of 510 eV and end at 561, the one k-point (¼, ¼, ¼) and 0.01 eV of Gaussian smearing. The meta-GGA r²SCAN and the screened hybrid HSE06 each relaxed all the atoms, at a fixed lattice. Each cell is a periodic stack of 200 to 350 atoms or so, and a charge's images are corrected for in a model of layered dielectrics. Each charge has the lowest form that a search found near that site with the charge kept at the defect. Where a level lies outside the stack's gap, one of its charges is only metastable, and may lie several eV over a form that gives its carrier to the bands. A layer's band edges are calculated apart, in the same functional on a k-mesh, and lined up by the potential at its inner atoms. They are the bulk material's, and lack a thin layer's confinement, though a monolayer's are those of the lone sheet. A crystal's have r²SCAN's shift from spin–orbit coupling, which nothing else has, and a glass's lie in the tails of its bands. Against 10 measured levels of dangling bonds at Si and SiC under SiO₂, HSE06 was 0.58 eV off on average (28% of the gap). That failed our check, as it did no better between like cases than predicting no change. On Si its +1/0 levels were on average 0.31 eV too low (28%), and its 0/−1 levels 0.13 eV too high (12%). On SiC those of a C adatom over a second-layer C, which may not be the measured centre, were 2.01 eV too high (62%). On the hollow site, which was tried afterwards, its +1/0 level was 0.43 eV too low (13%), and its 0/−1 level 0.92 eV too high (28%). Against 46 measured levels of main-group defects in bulk crystals, placed in the middle of such stacks' channels, HSE06 gave a value for 43, and was 0.13 eV off on average (7% of the gap). That missed our marks, but beat predicting no change between like cases. Against 24 measured levels of transition metals placed likewise, HSE06 was 0.18 eV off on average (13% of the gap). That passed our check. Against 9 measured levels in insulators, which are less surely assigned, HSE06 gave a value for 7, and was 0.54 eV off on average (8% of the insulator's calculated gap), mostly too low. That missed our marks, but beat predicting no change between like cases. Against 36 measured valence offsets at insulators, HSE06 was 0.73 eV off on average (36% of their size), mostly too low. That missed our marks, but beat predicting no change between like cases. HSE06's isotropic hyperfine couplings were a median of 22% from 9 measured ones. That missed our marks, but beat predicting no change between like cases."], "members": [{"member": "5.8 Å into the 4H-SiC from interface 1, the Si face, (0001), of 4H-SiC under SiO₂ (at Si114, which was bonded to four C)", "note": "In HSE06's charge +2, +1 and 0 a neighbouring C has moved into the vacant site and left its own, which makes another defect. So a level between such a charge and another joins two different defects. In HSE06 these atoms have left their sites in the clean stack, by up to 3.0 Å: in charge +1, C97. The energies and levels of such a charge include that rearrangement.", "HSE06": 9.49, "HISS": 9.99, "r²SCAN": 8.58}, {"member": "3.2 Å into the 4H-SiC from interface 1, the Si face, (0001), of 4H-SiC under SiO₂ (at Si140, which was bonded to four C)", "note": "In HSE06's charge +2, +1 and 0 a neighbouring C has moved into the vacant site and left its own, which makes another defect. So a level between such a charge and another joins two different defects.", "HSE06": 9.15, "HISS": 9.63, "r²SCAN": 8.2}, {"member": "0.6 Å into the 4H-SiC from interface 1, the Si face, (0001), of 4H-SiC under SiO₂ (at Si168, which was bonded to three C and one O)", "note": "In HSE06's charge +2, +1 and 0 a neighbouring C has moved into the vacant site and left its own, which makes another defect. So a level between such a charge and another joins two different defects. In HSE06 these atoms have left their sites in the clean stack, by up to 3.1 Å: in charge +2, O261; in charge +1, C152, Si194 and O253; in charge 0, O253 and O261; in charge −2, −3 and −4, O253. The energies and levels of such a charge include that rearrangement. In charge −1 the atoms ended in different forms in HSE06 and r²SCAN, so part of their difference is one of structure. In HSE06's charge +2 and +1 the defect's rebonding has left Si194 short of a bond, about 4 Å away and 2.3 Å into the amorphous SiO₂ from interface 1, the Si face, (0001), of 4H-SiC under SiO₂. In charge +1 an unpaired electron is centred there. A carrier on such an atom counts as staying at the defect, but the place given and the model of the images don't follow it there. ", "HSE06": 9.58, "HISS": 10.35, "r²SCAN": 8.93}], "agreement": {"margin": 0.05, "all methods": {"on_each_member's_sign": {"agree": 3, "disagree": 0}, "on_each_pair's_order": {"agree": 3, "disagree": 0}}, "HISS against HSE06": {"on_each_member's_sign": {"agree": 3, "disagree": 0}, "on_each_pair's_order": {"agree": 3, "disagree": 0}, "mean_difference": 0.583, "mean_absolute_difference_as_percent_of_the_mean_size": 6.2, "mean_absolute_difference_in_changes_between_members_as_percent_of_their_mean_size": 67.4}, "r²SCAN against HSE06": {"on_each_member's_sign": {"agree": 3, "disagree": 0}, "on_each_pair's_order": {"agree": 3, "disagree": 0}, "mean_difference": -0.837, "mean_absolute_difference_as_percent_of_the_mean_size": 8.9, "mean_absolute_difference_in_changes_between_members_as_percent_of_their_mean_size": 69.8}}}, {"quantity": "the formation energy of charge −2, in eV, with atoms exchanged with their elements and the Fermi level at the valence edge of 4H-SiC", "methods_and_checks": ["Plane-wave PAW DFT, with waves that fade out about a cutoff of 510 eV and end at 561, the one k-point (¼, ¼, ¼) and 0.01 eV of Gaussian smearing. The meta-GGA r²SCAN and the screened hybrid HSE06 each relaxed all the atoms, at a fixed lattice. Each cell is a periodic stack of 200 to 350 atoms or so, and a charge's images are corrected for in a model of layered dielectrics. Each charge has the lowest form that a search found near that site with the charge kept at the defect. Where a level lies outside the stack's gap, one of its charges is only metastable, and may lie several eV over a form that gives its carrier to the bands. A layer's band edges are calculated apart, in the same functional on a k-mesh, and lined up by the potential at its inner atoms. They are the bulk material's, and lack a thin layer's confinement, though a monolayer's are those of the lone sheet. A crystal's have r²SCAN's shift from spin–orbit coupling, which nothing else has, and a glass's lie in the tails of its bands. Against 10 measured levels of dangling bonds at Si and SiC under SiO₂, HSE06 was 0.58 eV off on average (28% of the gap). That failed our check, as it did no better between like cases than predicting no change. On Si its +1/0 levels were on average 0.31 eV too low (28%), and its 0/−1 levels 0.13 eV too high (12%). On SiC those of a C adatom over a second-layer C, which may not be the measured centre, were 2.01 eV too high (62%). On the hollow site, which was tried afterwards, its +1/0 level was 0.43 eV too low (13%), and its 0/−1 level 0.92 eV too high (28%). Against 46 measured levels of main-group defects in bulk crystals, placed in the middle of such stacks' channels, HSE06 gave a value for 43, and was 0.13 eV off on average (7% of the gap). That missed our marks, but beat predicting no change between like cases. Against 24 measured levels of transition metals placed likewise, HSE06 was 0.18 eV off on average (13% of the gap). That passed our check. Against 9 measured levels in insulators, which are less surely assigned, HSE06 gave a value for 7, and was 0.54 eV off on average (8% of the insulator's calculated gap), mostly too low. That missed our marks, but beat predicting no change between like cases. Against 36 measured valence offsets at insulators, HSE06 was 0.73 eV off on average (36% of their size), mostly too low. That missed our marks, but beat predicting no change between like cases. HSE06's isotropic hyperfine couplings were a median of 22% from 9 measured ones. That missed our marks, but beat predicting no change between like cases."], "members": [{"member": "5.8 Å into the 4H-SiC from interface 1, the Si face, (0001), of 4H-SiC under SiO₂ (at Si114, which was bonded to four C)", "note": "In HSE06's charge +2, +1 and 0 a neighbouring C has moved into the vacant site and left its own, which makes another defect. So a level between such a charge and another joins two different defects. In HSE06 these atoms have left their sites in the clean stack, by up to 3.0 Å: in charge +1, C97. The energies and levels of such a charge include that rearrangement.", "HSE06": 11.99, "HISS": 12.92, "r²SCAN": 10.69}, {"member": "3.2 Å into the 4H-SiC from interface 1, the Si face, (0001), of 4H-SiC under SiO₂ (at Si140, which was bonded to four C)", "note": "In HSE06's charge +2, +1 and 0 a neighbouring C has moved into the vacant site and left its own, which makes another defect. So a level between such a charge and another joins two different defects.", "HSE06": 11.12, "HISS": 12.11, "r²SCAN": 9.78}, {"member": "0.6 Å into the 4H-SiC from interface 1, the Si face, (0001), of 4H-SiC under SiO₂ (at Si168, which was bonded to three C and one O)", "note": "In HSE06's charge +2, +1 and 0 a neighbouring C has moved into the vacant site and left its own, which makes another defect. So a level between such a charge and another joins two different defects. In HSE06 these atoms have left their sites in the clean stack, by up to 3.1 Å: in charge +2, O261; in charge +1, C152, Si194 and O253; in charge 0, O253 and O261; in charge −2, −3 and −4, O253. The energies and levels of such a charge include that rearrangement. In charge −1 the atoms ended in different forms in HSE06 and r²SCAN, so part of their difference is one of structure. In HSE06's charge +2 and +1 the defect's rebonding has left Si194 short of a bond, about 4 Å away and 2.3 Å into the amorphous SiO₂ from interface 1, the Si face, (0001), of 4H-SiC under SiO₂. In charge +1 an unpaired electron is centred there. A carrier on such an atom counts as staying at the defect, but the place given and the model of the images don't follow it there. ", "HSE06": 11.69, "HISS": 12.81, "r²SCAN": 10.49}], "agreement": {"margin": 0.05, "all methods": {"on_each_member's_sign": {"agree": 3, "disagree": 0}, "on_each_pair's_order": {"agree": 3, "disagree": 0}}, "HISS against HSE06": {"on_each_member's_sign": {"agree": 3, "disagree": 0}, "on_each_pair's_order": {"agree": 3, "disagree": 0}, "mean_difference": 1.01, "mean_absolute_difference_as_percent_of_the_mean_size": 8.7, "mean_absolute_difference_in_changes_between_members_as_percent_of_their_mean_size": 21.8}, "r²SCAN against HSE06": {"on_each_member's_sign": {"agree": 3, "disagree": 0}, "on_each_pair's_order": {"agree": 3, "disagree": 0}, "mean_difference": -1.28, "mean_absolute_difference_as_percent_of_the_mean_size": 11.0, "mean_absolute_difference_in_changes_between_members_as_percent_of_their_mean_size": 16.1}}}, {"quantity": "the formation energy of charge −3, in eV, with atoms exchanged with their elements and the Fermi level at the valence edge of 4H-SiC", "methods_and_checks": ["Plane-wave PAW DFT, with waves that fade out about a cutoff of 510 eV and end at 561, the one k-point (¼, ¼, ¼) and 0.01 eV of Gaussian smearing. The meta-GGA r²SCAN and the screened hybrid HSE06 each relaxed all the atoms, at a fixed lattice. Each cell is a periodic stack of 200 to 350 atoms or so, and a charge's images are corrected for in a model of layered dielectrics. Each charge has the lowest form that a search found near that site with the charge kept at the defect. Where a level lies outside the stack's gap, one of its charges is only metastable, and may lie several eV over a form that gives its carrier to the bands. A layer's band edges are calculated apart, in the same functional on a k-mesh, and lined up by the potential at its inner atoms. They are the bulk material's, and lack a thin layer's confinement, though a monolayer's are those of the lone sheet. A crystal's have r²SCAN's shift from spin–orbit coupling, which nothing else has, and a glass's lie in the tails of its bands. Against 10 measured levels of dangling bonds at Si and SiC under SiO₂, HSE06 was 0.58 eV off on average (28% of the gap). That failed our check, as it did no better between like cases than predicting no change. On Si its +1/0 levels were on average 0.31 eV too low (28%), and its 0/−1 levels 0.13 eV too high (12%). On SiC those of a C adatom over a second-layer C, which may not be the measured centre, were 2.01 eV too high (62%). On the hollow site, which was tried afterwards, its +1/0 level was 0.43 eV too low (13%), and its 0/−1 level 0.92 eV too high (28%). Against 46 measured levels of main-group defects in bulk crystals, placed in the middle of such stacks' channels, HSE06 gave a value for 43, and was 0.13 eV off on average (7% of the gap). That missed our marks, but beat predicting no change between like cases. Against 24 measured levels of transition metals placed likewise, HSE06 was 0.18 eV off on average (13% of the gap). That passed our check. Against 9 measured levels in insulators, which are less surely assigned, HSE06 gave a value for 7, and was 0.54 eV off on average (8% of the insulator's calculated gap), mostly too low. That missed our marks, but beat predicting no change between like cases. Against 36 measured valence offsets at insulators, HSE06 was 0.73 eV off on average (36% of their size), mostly too low. That missed our marks, but beat predicting no change between like cases. HSE06's isotropic hyperfine couplings were a median of 22% from 9 measured ones. That missed our marks, but beat predicting no change between like cases."], "members": [{"member": "5.8 Å into the 4H-SiC from interface 1, the Si face, (0001), of 4H-SiC under SiO₂ (at Si114, which was bonded to four C)", "note": "In HSE06's charge +2, +1 and 0 a neighbouring C has moved into the vacant site and left its own, which makes another defect. So a level between such a charge and another joins two different defects. In HSE06 these atoms have left their sites in the clean stack, by up to 3.0 Å: in charge +1, C97. The energies and levels of such a charge include that rearrangement.", "HSE06": 14.89, "HISS": 16.25, "r²SCAN": 13.25}, {"member": "3.2 Å into the 4H-SiC from interface 1, the Si face, (0001), of 4H-SiC under SiO₂ (at Si140, which was bonded to four C)", "note": "In HSE06's charge +2, +1 and 0 a neighbouring C has moved into the vacant site and left its own, which makes another defect. So a level between such a charge and another joins two different defects.", "HSE06": 13.92, "HISS": 15.28, "r²SCAN": 12.21}, {"member": "0.6 Å into the 4H-SiC from interface 1, the Si face, (0001), of 4H-SiC under SiO₂ (at Si168, which was bonded to three C and one O)", "note": "In HSE06's charge +2, +1 and 0 a neighbouring C has moved into the vacant site and left its own, which makes another defect. So a level between such a charge and another joins two different defects. In HSE06 these atoms have left their sites in the clean stack, by up to 3.1 Å: in charge +2, O261; in charge +1, C152, Si194 and O253; in charge 0, O253 and O261; in charge −2, −3 and −4, O253. The energies and levels of such a charge include that rearrangement. In charge −1 the atoms ended in different forms in HSE06 and r²SCAN, so part of their difference is one of structure. In HSE06's charge +2 and +1 the defect's rebonding has left Si194 short of a bond, about 4 Å away and 2.3 Å into the amorphous SiO₂ from interface 1, the Si face, (0001), of 4H-SiC under SiO₂. In charge +1 an unpaired electron is centred there. A carrier on such an atom counts as staying at the defect, but the place given and the model of the images don't follow it there. ", "HSE06": 14.67, "HISS": 16.23, "r²SCAN": 13.08}], "agreement": {"margin": 0.05, "all methods": {"on_each_member's_sign": {"agree": 3, "disagree": 0}, "on_each_pair's_order": {"agree": 2, "disagree": 0, "too_close_to_tell": 1}}, "HISS against HSE06": {"on_each_member's_sign": {"agree": 3, "disagree": 0}, "on_each_pair's_order": {"agree": 2, "disagree": 0, "too_close_to_tell": 1}, "mean_difference": 1.43, "mean_absolute_difference_as_percent_of_the_mean_size": 9.8, "mean_absolute_difference_in_changes_between_members_as_percent_of_their_mean_size": 20.6}, "r²SCAN against HSE06": {"on_each_member's_sign": {"agree": 3, "disagree": 0}, "on_each_pair's_order": {"agree": 3, "disagree": 0}, "mean_difference": -1.65, "mean_absolute_difference_as_percent_of_the_mean_size": 11.4, "mean_absolute_difference_in_changes_between_members_as_percent_of_their_mean_size": 12.4}}}, {"quantity": "the formation energy of charge −4, in eV, with atoms exchanged with their elements and the Fermi level at the valence edge of 4H-SiC", "methods_and_checks": ["Plane-wave PAW DFT, with waves that fade out about a cutoff of 510 eV and end at 561, the one k-point (¼, ¼, ¼) and 0.01 eV of Gaussian smearing. The meta-GGA r²SCAN and the screened hybrid HSE06 each relaxed all the atoms, at a fixed lattice. Each cell is a periodic stack of 200 to 350 atoms or so, and a charge's images are corrected for in a model of layered dielectrics. Each charge has the lowest form that a search found near that site with the charge kept at the defect. Where a level lies outside the stack's gap, one of its charges is only metastable, and may lie several eV over a form that gives its carrier to the bands. A layer's band edges are calculated apart, in the same functional on a k-mesh, and lined up by the potential at its inner atoms. They are the bulk material's, and lack a thin layer's confinement, though a monolayer's are those of the lone sheet. A crystal's have r²SCAN's shift from spin–orbit coupling, which nothing else has, and a glass's lie in the tails of its bands. Against 10 measured levels of dangling bonds at Si and SiC under SiO₂, HSE06 was 0.58 eV off on average (28% of the gap). That failed our check, as it did no better between like cases than predicting no change. On Si its +1/0 levels were on average 0.31 eV too low (28%), and its 0/−1 levels 0.13 eV too high (12%). On SiC those of a C adatom over a second-layer C, which may not be the measured centre, were 2.01 eV too high (62%). On the hollow site, which was tried afterwards, its +1/0 level was 0.43 eV too low (13%), and its 0/−1 level 0.92 eV too high (28%). Against 46 measured levels of main-group defects in bulk crystals, placed in the middle of such stacks' channels, HSE06 gave a value for 43, and was 0.13 eV off on average (7% of the gap). That missed our marks, but beat predicting no change between like cases. Against 24 measured levels of transition metals placed likewise, HSE06 was 0.18 eV off on average (13% of the gap). That passed our check. Against 9 measured levels in insulators, which are less surely assigned, HSE06 gave a value for 7, and was 0.54 eV off on average (8% of the insulator's calculated gap), mostly too low. That missed our marks, but beat predicting no change between like cases. Against 36 measured valence offsets at insulators, HSE06 was 0.73 eV off on average (36% of their size), mostly too low. That missed our marks, but beat predicting no change between like cases. HSE06's isotropic hyperfine couplings were a median of 22% from 9 measured ones. That missed our marks, but beat predicting no change between like cases."], "members": [{"member": "5.8 Å into the 4H-SiC from interface 1, the Si face, (0001), of 4H-SiC under SiO₂ (at Si114, which was bonded to four C)", "note": "In HSE06's charge +2, +1 and 0 a neighbouring C has moved into the vacant site and left its own, which makes another defect. So a level between such a charge and another joins two different defects. In HSE06 these atoms have left their sites in the clean stack, by up to 3.0 Å: in charge +1, C97. The energies and levels of such a charge include that rearrangement.", "HSE06": 18.37, "HISS": 20.27, "r²SCAN": 16.28}, {"member": "3.2 Å into the 4H-SiC from interface 1, the Si face, (0001), of 4H-SiC under SiO₂ (at Si140, which was bonded to four C)", "note": "In HSE06's charge +2, +1 and 0 a neighbouring C has moved into the vacant site and left its own, which makes another defect. So a level between such a charge and another joins two different defects.", "HSE06": 17.22, "HISS": 19.05, "r²SCAN": 15.15}, {"member": "0.6 Å into the 4H-SiC from interface 1, the Si face, (0001), of 4H-SiC under SiO₂ (at Si168, which was bonded to three C and one O)", "note": "In HSE06's charge +2, +1 and 0 a neighbouring C has moved into the vacant site and left its own, which makes another defect. So a level between such a charge and another joins two different defects. In HSE06 these atoms have left their sites in the clean stack, by up to 3.1 Å: in charge +2, O261; in charge +1, C152, Si194 and O253; in charge 0, O253 and O261; in charge −2, −3 and −4, O253. The energies and levels of such a charge include that rearrangement. In charge −1 the atoms ended in different forms in HSE06 and r²SCAN, so part of their difference is one of structure. In HSE06's charge +2 and +1 the defect's rebonding has left Si194 short of a bond, about 4 Å away and 2.3 Å into the amorphous SiO₂ from interface 1, the Si face, (0001), of 4H-SiC under SiO₂. In charge +1 an unpaired electron is centred there. A carrier on such an atom counts as staying at the defect, but the place given and the model of the images don't follow it there. ", "HSE06": 18.28, "HISS": 20.34, "r²SCAN": 16.2}], "agreement": {"margin": 0.05, "all methods": {"on_each_member's_sign": {"agree": 3, "disagree": 0}, "on_each_pair's_order": {"agree": 2, "disagree": 1}}, "HISS against HSE06": {"on_each_member's_sign": {"agree": 3, "disagree": 0}, "on_each_pair's_order": {"agree": 2, "disagree": 1}, "mean_difference": 1.93, "mean_absolute_difference_as_percent_of_the_mean_size": 10.7, "mean_absolute_difference_in_changes_between_members_as_percent_of_their_mean_size": 20.0}, "r²SCAN against HSE06": {"on_each_member's_sign": {"agree": 3, "disagree": 0}, "on_each_pair's_order": {"agree": 3, "disagree": 0}, "mean_difference": -2.08, "mean_absolute_difference_as_percent_of_the_mean_size": 11.6, "mean_absolute_difference_in_changes_between_members_as_percent_of_their_mean_size": 1.7}}}]}